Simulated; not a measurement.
{"material": "A free film of monoclinic (P2₁/c) ZrO2 with (-111) faces, 2 layers of cations thick, at its crystal's own lattice, with 4 × (H2O taken up) on each face of the cell", "series": ["A free film of monoclinic (P2₁/c) ZrO2 with (-111) faces, 2 layers of cations thick, at its crystal's own lattice, with both faces ended alike. What changes is the ending.", "A free film of monoclinic (P2₁/c) ZrO2 with (-111) faces, at its crystal's own lattice, with 4 × (H2O taken up) on each face of the cell. What changes is the thickness.", "A free film of a compound in the phase monoclinic (P2₁/c) with (-111) faces, 2 layers of cations thick, at its crystal's own lattice, with 4 × (H2O taken up) on each face of the cell. What changes is the compound.", "A free film of ZrO2 with faces that come from the fluorite cube's {111}, 2 layers of cations thick, at its crystal's own lattice, with 4 × (H2O taken up) on each face of the cell. What changes is the phase and its face."], "method": "Plane-wave PAW DFT in VASP 6.6.1, with static nuclei and a 600 eV cutoff, on a neutral periodic film of Zr8O24H16 with 14 Å of vacuum and a dipole correction. It was cut from the crystal's r²SCAN+rVV10 structure (indexed on a cell of 5.130, 5.234 and 5.291 Å at 90.0°, 99.1° and 90.0°), with a face of 6.760 × 7.328 Å at 63.6°. Energies are on a 1×2 k-mesh that is shifted off Γ. Levels are on a 2×2 one with Γ, which can miss a band's edge, and so are HSE06's energies, as differences from r²SCAN+rVV10's. One-shot HSE06 is HSE06's energy and levels on r²SCAN+rVV10's orbitals, without self-consistency. There is no vibrational energy, substrate or electrode. The learned potential PET-MAD, with an electrostatic term of ours, relaxed 763 arrangements of a face on 1 cut of the crystal, with the inside held, and then 48 whole films. It also relaxed 8 starts made from the forms that like films take at another thickness or strain, in a smaller cell or in a like compound. With steps from PET-MAD, r²SCAN+rVV10 relaxed 6 structures, and this is the lowest that keeps the phase. The others ended +0.02, +0.02, +0.07, +0.08 and +0.11 eV from it. No larger cell was searched, and no other phase unless this film or a like one fell into it. Every atom was free, with no symmetry. The other functionals' values are single points on that structure and on its crystal's. By our own marks, a film keeps its phase if at most a twentieth of its middle layers' bonds break, as few are new, and as vectors they lie within 0.42 Å of the crystal's on average. A bond that moves by over 1.2 Å counts as broken.", "known_errors": ["r²SCAN+rVV10's adsorption energies of water, with no vibrations, against 10 heats measured on oxides' powders: 39% off on average (our mark is 25%), and 10 are too large in size; the changes between them are 59% off (mark 50%), and 26 of 33 go the right way. This missed our marks.", "r²SCAN+rVV10's adsorption energies of water and ammonia, with no vibrations, against 6 from thermal desorption off single faces of TiO2 and MgO: 24% off on average (our mark is 25%), and 5 are too large in size; the changes between them are 40% off (mark 50%), and 6 of 6 go the right way. This met our marks.", "r²SCAN+rVV10's surface energies with water, against 7 measured on powders: 62% off on average (our mark is 25%), and 0 are too large in size; the changes between them are 92% off (mark 50%), and 13 of 17 go the right way. This missed our marks.", "The crystals' ionisation energies in HSE06, one-shot or self-consistent, against 9 from photoemission on oxides and GaN: 7% off on average (our mark is 10%), and 3 are too large in size; the changes between them are 71% off (mark 50%), and 24 of 27 go the right way. This missed our marks.", "A search with twice the effort, from another seed, found a lower form, by over 0.02 J/m², in 3 of 34 films with an ending or moved ions that keep their phase. The largest gain was 0.09 J/m², or 8% of their mean surface energy.", "The records give the forms so found, but a film with no such start may have missed as much.", "With hydrogen on the faces, the levels depend on which of several nearly tied arrangements is lowest. In 33 of our first 94 watered films with several forms, those within 0.1 eV of each other differed by over 0.5 eV in the vacuum's step, and by up to 1.9 eV, or 30% of an ionisation energy.", "In PBEsol, Quantum ESPRESSO's energies for each area differ from VASP's by 1.1% on average, in 82 of our bare films.", "On average over the 319 of our bare ZrO2 films that had both, one-shot HSE06 differs from self-consistent HSE06 by 0.2% in the energy for each area, +0.05 eV (+0.6%) in the ionisation energy and +0.12 eV (+2.4%) in the gap."], "doubts": ["Some of these results are doubtful; see the notes after them."], "thickness_at_the_crystal's_density_nm": 0.63, "r²SCAN+rVV10_phase": "Of the 34 bonds that its middle has as cut, it has broken 0, and it has made 0 new. As vectors they lie 0.09 Å from the crystal's. The coordination there is 6.7. So it keeps its phase.", "energies": {"about": "The film's energy over that of its crystal and the gases, for the area of its two faces, so it's their mean. The cell takes up 8 H2O, as free molecules at 0 K.", "surface_energy_J_per_m2": {"r²SCAN+rVV10": -0.397, "r²SCAN": -0.413, "PBEsol": -0.492, "LDA": -0.797, "one-shot HSE06": -0.291, "HSE06": -0.299}, "the_compound's_usual_phase": "monoclinic (P2₁/c)", "the_film's_energy_over_that_phase's_crystal_and_the_gases_meV_per_cation": {"r²SCAN+rVV10": -275.2, "r²SCAN": -286.3, "PBEsol": -340.5, "LDA": -551.8, "one-shot HSE06": -201.7, "HSE06": -207.4}, "coverage": "9.01 × (H2O taken up) per nm²", "energy_of_the_change_from_the_bare_film_eV": {"for": "each (H2O taken up)", "r²SCAN+rVV10": -1.19, "r²SCAN": -1.056, "PBEsol": -1.072, "LDA": -1.429, "one-shot HSE06": -0.906, "HSE06": -0.911, "methods_agree_on_the_sign": "yes"}}, "r²SCAN+rVV10_stress": {"about": "The film's stress beyond its crystal's, as the mean of its two faces. It's positive where a face would shrink, and x is along the cell's first axis.", "surface_stress_N_per_m": {"xx": 1.39, "yy": 1.48, "xy": 0.16}}, "levels_eV": {"the_top's_vacuum_over_the_bottom's": {"r²SCAN+rVV10": 0.0, "r²SCAN": 0.0, "PBEsol": 0.0, "LDA": 0.0, "HSE06": 0.0}, "about_the_edges": "Against the vacuum beside each face. The film's own edges are its last filled and first empty levels, wherever in the film they lie. The crystal's edges are those of the bulk, placed by the mean potential at the middle layers' cations, so they leave out surface states and confinement.", "the_film's_own_edges": {"r²SCAN+rVV10": {"top": {"ionisation_energy": 5.62, "electron_affinity": 1.14}, "bottom": {"ionisation_energy": 5.62, "electron_affinity": 1.14}, "gap": 4.48}, "one-shot HSE06": {"top": {"ionisation_energy": 6.37, "electron_affinity": 0.69}, "bottom": {"ionisation_energy": 6.37, "electron_affinity": 0.68}, "gap": 5.68}, "HSE06": {"top": {"ionisation_energy": 6.34, "electron_affinity": 0.74}, "bottom": {"ionisation_energy": 6.34, "electron_affinity": 0.74}, "gap": 5.59}}, "the_crystal's_edges": {"r²SCAN+rVV10": {"top": {"ionisation_energy": 5.53, "electron_affinity": 1.38}, "bottom": {"ionisation_energy": 5.53, "electron_affinity": 1.38}, "gap": 4.15}, "one-shot HSE06": {"top": {"ionisation_energy": 6.26, "electron_affinity": 0.95}, "bottom": {"ionisation_energy": 6.26, "electron_affinity": 0.95}, "gap": 5.31}, "HSE06": {"top": {"ionisation_energy": 6.23, "electron_affinity": 1.01}, "bottom": {"ionisation_energy": 6.23, "electron_affinity": 1.01}, "gap": 5.22}}, "change_in_the_crystal's_ionisation_energy_from_the_bare_film_as_the_faces'_mean": {"r²SCAN+rVV10": -1.44, "one-shot HSE06": -1.45, "HSE06": -1.44, "methods_agree_on_the_sign": "yes"}}, "r²SCAN+rVV10_structure": {"about": "Coordinations are Hoppe's effective ones, with their weighted bond lengths. An anion's charge is Bader's, with its hydrogens'. A face's anions are those down to 1.2 Å under its outer layer of cations.", "space_group_within_0.05_A": "P-1", "its_cut_leaves_two_like_faces": true, "the_crystal": {"coordination": 6.7, "bond_A": 2.143, "bader_charge_e": 2.68, "anions": ["4 O on 3 cations at 2.10 Å, -1.31 e", "4 O on 4 cations at 2.21 Å, -1.36 e"]}, "layers_of_cations_from_the_top": {"coordination": [6.7, 6.7], "bond_A": [2.15, 2.15], "bader_charge_e": [2.68, 2.68]}, "spacings_between_them_A": [3.151], "their_changes_from_the_crystal's_percent": [-0.3], "each_face's_anions_and_any_foreign_ones_inside": {"top": ["4 O on 3 cations at 2.13 Å, -1.32 e", "2 O on 4 cations at 2.19 Å, -1.35 e", "1 OH on 1 cation at 2.17 Å, -0.69 e", "1 OH on 2 cations at 2.20 Å, -0.71 e", "1 OH2 on 0 cations, -0.02 e", "2 OH2 on 1 cation at 2.37 Å, +0.00 e"], "bottom": ["4 O on 3 cations at 2.13 Å, -1.32 e", "2 O on 4 cations at 2.19 Å, -1.35 e", "1 OH on 1 cation at 2.17 Å, -0.69 e", "1 OH on 2 cations at 2.20 Å, -0.71 e", "1 OH2 on 0 cations, -0.02 e", "2 OH2 on 1 cation at 2.37 Å, +0.00 e"]}, "cell_A": [[6.76, 0.0, 0.0], [3.255, 6.566, 0.0], [0.0, 0.0, 25.4]], "fractional_positions": {"H": "0.6862 0.6369 0.7250; 0.8669 0.7819 0.6734; 0.5646 0.7488 0.6731; 0.2021 0.3383 0.6642; 0.3544 0.1038 0.6598; 0.2279 0.8729 0.6557; 0.8450 0.9908 0.6516; 0.6928 0.4176 0.6419; 0.9386 0.5741 0.3580; 0.7864 0.0008 0.3483; 0.4033 0.1189 0.3442; 0.2768 0.8881 0.3402; 0.4291 0.6536 0.3357; 0.0666 0.2433 0.3269; 0.7644 0.2097 0.3266; 0.9451 0.3553 0.2750", "O": "0.7132 0.6503 0.6884; 0.3569 0.2415 0.6623; 0.9491 0.8476 0.6556; 0.3502 0.8981 0.6440; 0.7112 0.3152 0.6157; 0.0597 0.4566 0.5920; 0.6196 0.9774 0.5819; 0.3104 0.6211 0.5723; 0.0342 0.9988 0.5591; 0.7072 0.6402 0.5353; 0.2661 0.1701 0.5268; 0.6285 0.2867 0.5145; 0.0029 0.7051 0.4855; 0.3654 0.8216 0.4732; 0.9242 0.3516 0.4647; 0.5974 0.9930 0.4409; 0.3211 0.3707 0.4277; 0.0119 0.0144 0.4181; 0.5717 0.5352 0.4079; 0.9203 0.6766 0.3843; 0.2810 0.0938 0.3559; 0.6823 0.1441 0.3444; 0.2743 0.7504 0.3376; 0.9180 0.3419 0.3116", "Zr": "0.4202 0.3098 0.5762; 0.9462 0.7588 0.5643; 0.3903 0.8618 0.5595; 0.9146 0.3082 0.5481; 0.7169 0.6835 0.4518; 0.2413 0.1299 0.4405; 0.6853 0.2331 0.4357; 0.2114 0.6819 0.4238"}}, "notes_on_the_results": {"doubts": ["Some of its molecules are on no cation, and can turn at little cost, so its levels and the vacuum's step are those of just one of many nearly tied arrangements."]}, "run_times": ["a crystal's r²SCAN+rVV10 relaxation in VASP, with steps from PET-MAD (12 atoms): 274 s on 16 vCPUs (AMD EPYC).", "a search of the faces with the learned potential PET-MAD, 5 runs (24 to 48 atoms): 94 to 958 s each on 16 vCPUs (AMD EPYC, Intel Xeon).", "a film's r²SCAN+rVV10 relaxation in VASP, with steps from PET-MAD (24 atoms): 423 s on 8 vCPUs (Intel Xeon).", "a film's r²SCAN+rVV10 relaxation in VASP, with steps from PET-MAD, 6 runs (48 atoms): 241 to 636 s each on 16 vCPUs (AMD EPYC, Intel Xeon).", "relaxations with the learned potential PET-MAD, 3 runs (24 to 48 atoms): 34 to 41 s each on 8 vCPUs (AMD EPYC, Intel Xeon).", "a film's single points in VASP, in r²SCAN+rVV10, r²SCAN, PBEsol and the LDA, with Bader's charges by critic2 (48 atoms): 504 s on 16 vCPUs (AMD EPYC).", "a film's one-shot HSE06 single point in VASP, after one in r²SCAN+rVV10, 2 runs (24 to 48 atoms): 241 to 558 s each on 16 vCPUs (AMD EPYC, Intel Xeon).", "a film's HSE06 single point in VASP, after one in r²SCAN+rVV10 (48 atoms): 2,732 s on 32 vCPUs (AMD EPYC).", "a crystal's single points in VASP, in r²SCAN+rVV10, r²SCAN, PBEsol and the LDA, with Bader's charges by critic2 (12 atoms): 253 s on 8 vCPUs (AMD EPYC).", "a crystal's one-shot HSE06 single point in VASP, after one in r²SCAN+rVV10, 2 runs (12 atoms): 197 to 276 s each on 8 vCPUs (AMD EPYC).", "a crystal's HSE06 single point in VASP, after one in r²SCAN+rVV10, 2 runs (12 atoms): 1,028 to 1,148 s each on 32 vCPUs (AMD EPYC).", "a crystal's single points in VASP, in r²SCAN+rVV10, r²SCAN, PBEsol and the LDA, with Bader's charges by critic2 (12 atoms): 179 s on 16 vCPUs (AMD EPYC).", "a film's single points in VASP, in r²SCAN+rVV10, r²SCAN, PBEsol and the LDA, with Bader's charges by critic2 (24 atoms): 558 s on 8 vCPUs (AMD EPYC).", "a film's r²SCAN+rVV10 single point in VASP, as a triplet (24 atoms): 642 s on 8 vCPUs (AMD EPYC).", "a film's HSE06 single point in VASP, after one in r²SCAN+rVV10 (24 atoms): 1,274 s on 16 vCPUs (AMD EPYC).", "a molecule's r²SCAN+rVV10 relaxation in VASP, and its single points in the other functionals (3 atoms): 457 s on 16 vCPUs (AMD EPYC)."]}